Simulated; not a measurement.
{"formula": "Tl3Mg2NiF9", "space_group": "P-3m1", "property": "magnetic ordering temperature, exchange couplings and magnons", "method": {"name": "r²SCAN+U (U = 2.4 eV on Ni) fit to collinear orders' energies, with a classical Monte Carlo", "program": "The DFT code and UppASD 6.0.2", "known_error": "On oxides and fluorides with a U it was mostly too low, and came within a quarter of the measured ordering temperature for 7 of 9 in our first test but only 1 of 11 in a second, where it gave 0.1 to 2 times the measured one, and it was far too high for a ferromagnetic iodide."}, "notes": ["These values belong to the calculated collinear order, which may well not be the real one, and another order would have others.", "The couplings are from the energies of collinear orders, with the relaxed crystal held. 6 runs were made, in cells of up to 30 atoms. The k-meshes have 24 to 36 points.", "They are fitted to E = −Σ J e·e over pairs of unit vectors, so a positive J favours parallel spins. There are 3 couplings, out to 9.1 Å, which take in those of longer bonds. They have as many terms as there are energies, so nothing tests the fit.", "The model leaves out anisotropy, which can hold a collinear order against a small gain.", "The Curie–Weiss temperature is much rougher than an ordering temperature, and can have the wrong sign where couplings compete.", "A coupling's neighbours are the number of such pairs that an atom of its first site has, on average.", "With the same couplings, quantum spins S would have mean-field and Curie–Weiss temperatures (S + 1)/S times as large as these classical ones.", "With a U the couplings and magnons may still be too strong. Classical spins order too low, which can hide that in the temperature.", "The values leave out spin–orbit coupling.", "The remaining notes are on the crystal's structure and ground state.", "In our tests on five chlorides and bromides, the gap in r²SCAN with a U was up to 1.5 eV too narrow. We have tested no fluoride, whose gap may be several eV too narrow.", "r²SCAN+U can choose the wrong magnetic order, or give one to a crystal that really has none."], "caution": "Some of these results are doubtful; see the notes after them.", "values": {"neel_temperature_K": null, "mean_field_temperature_K": null, "curie_weiss_temperature_K": -2.1, "model_keeps_the_order": false, "magnon_bandwidth_meV": null, "mean_spins_with_what_they_induce_μB": {"Ni": 2.0}, "chief_couplings": [{"pair": "Ni–Ni", "distance_Å": 5.77, "neighbours": 6, "spins": "67% opposed", "J_meV": -0.09}, {"pair": "Ni–Ni", "distance_Å": 7.07, "neighbours": 2, "spins": "opposed", "J_meV": 0.0}, {"pair": "Ni–Ni", "distance_Å": 9.13, "neighbours": 12, "spins": "33% opposed", "J_meV": 0.0}]}, "structure": {"cell": {"a": 5.774, "c": 7.074}, "sites": [["Tl", "1a", 0, 0, 0], ["Tl", "2d", "1/3", "2/3", 0.3369], ["Mg", "2d", "1/3", "2/3", 0.8362], ["Ni", "1b", 0, 0, 0.5], ["F", "3e", 0.5, 0, 0], ["F", "6i", 0.1674, 0.8326, 0.6679]], "relaxed_in": "r²SCAN+U (U = 2.4 eV on Ni)", "starting_structure": "a calculated one from the Alexandria database"}, "ground_state": {"method": "r²SCAN+U", "program": "dft", "energy_above_hull_meV_per_atom": 2, "magnetic_order": "antiferromagnetic", "kind_of_order_is_decided_in_this_method": false}, "notes_on_the_results": {"notes": ["All of one atom's couplings add up to: Ni +0.18 meV. In such a sum each counts as positive where it favours this order. In the model, parallel spins lie 0.37 meV per spin above this order, with the structure held.", "Cooled in UppASD, the model ends in a spiral or canted state, 0.04 meV per spin below this order. That gain is 32.9% of the cooled state's energy. In that state the Ni–Ni pairs at 5.77 Å that are parallel in this order have a mean cosine of −0.50, and the Ni–Ni pairs at 5.77 Å that are opposed in this order have a mean cosine of −0.50.", "In a classical Monte Carlo (UppASD) the cooled state orders at 0.37 K, against 1.1 K in mean field. Since that state isn't the collinear order that was calculated, neither of its temperatures is given as a value. In one direction its order has next to no stiffness, since its layers or chains are hardly coupled or since couplings cancel, and a lone layer or chain of such spins never quite orders. So the Monte Carlo's figure is only an estimate: the temperature at which the order spreads across the finite sample that was simulated, or across one of its layers. Whether and where the real crystal orders would depend on its anisotropy and on quantum fluctuations, which are left out.", "The remaining notes are on the crystal's structure and ground state.", "The magnetic order is undecided, since the lowest states are too close to rank with confidence.", "The gap depends on the order: in r²SCAN+U and on the same k-points, another state, with a net moment of 2.0 μB per formula unit, has a gap that is 0.12 eV narrower."]}, "run_times": {"this_property": ["r²SCAN+U single point, 4 runs (30 atoms, 24 k-points, spin-polarised): 10 to 41 s each on 16 vCPUs (Intel Xeon), summing to 82 s.", "r²SCAN+U single point, 2 runs (30 atoms, 36 k-points, spin-polarised): 24 to 37 s each on 4 vCPUs.", "UppASD, classical Heisenberg Monte Carlo temperature scan with the model's ground state (2 spins and 20 couplings per cell, supercells of some thousands of spins): 24 s on 16 vCPUs (AMD EPYC).", "Together these used 32 vCPU-minutes."]}}